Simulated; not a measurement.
{"formula": "MgZnGa5", "space_group": "P4/mmm", "property": "plasma frequency and Fermi velocity", "method": {"name": "r²SCAN", "program": "The DFT code and BoltzTraP2 26.3.1", "known_error": "In our tests on 28 metals, its plasma frequencies missed the measured ones by 13% in the median and were mostly too high, most of all in the magnets Fe and FeSn, at 1.7 and 2.6 times the measured."}, "notes": ["BoltzTraP2 interpolated the bands from 400 irreducible k-points. The sums over the Fermi surface are at 300 K, without spin–orbit coupling. The plasma frequency is Drude's, unscreened. All electrons are taken to have one mean free path λ, which isn't calculated. Correlations that make electrons heavier are left out."], "caution": "The crystal's structure or ground state is in some doubt; see the notes after the results.", "structure": {"cell": {"a": 4.066, "c": 7.613}, "sites": [["Mg", "1a", 0, 0, 0], ["Zn", "1b", 0, 0, 0.5], ["Ga", "1c", 0.5, 0.5, 0], ["Ga", "4i", 0, 0.5, 0.28]], "relaxed_in": "r²SCAN", "starting_structure": "a calculated one from the Alexandria database"}, "values": {"plasma_frequency_eV": 9.1, "rms_fermi_velocity_1e5_m_per_s": 12.8, "resistivity_times_mean_free_path_1e-16_ohm_m2": 7.99, "lowest_plasma_frequency_eV": 8.96, "highest_plasma_frequency_eV": 9.38, "resistivity_times_mean_free_path_along_best_axis_1e-16_ohm_m2": 7.64, "resistivity_times_mean_free_path_along_worst_axis_1e-16_ohm_m2": 8.17}, "ground_state": {"method": "r²SCAN", "program": "dft", "energy_above_hull_meV_per_atom": 105, "magnetic_order": "none"}, "notes_on_the_results": {"notes": ["The plasma frequency is 8.96 eV in the ab plane and 9.38 along c, with a root mean square of 9.10. On their own k-mesh, these sums have 0.35 states per eV and atom at the Fermi level.", "The resistivity times λ is 8.17 × 10⁻¹⁶ Ω m² in the ab plane and 7.64 along c, with a harmonic mean of 7.99.", "The remaining notes are on the crystal's structure and ground state.", "The crystal's relaxation moved far from the starting structure."]}, "run_times": {"this_property": ["r²SCAN single point with band energies, 2 runs (7 atoms, 384 k-points): 11 s (bands at 72 k-points) and 13 s (bands at 160 k-points) on 4 vCPUs (AMD EPYC).", "r²SCAN single point with band energies, 3 runs (7 atoms, 384 k-points): from 5 s (bands at 400 k-points) to 8 s (bands at 320 k-points) on 16 vCPUs (AMD EPYC), summing to 20 s.", "BoltzTraP2, band interpolation and Boltzmann transport, 3 runs (7 atoms, 7 bands): from 17 s (72 irreducible k-points) to 21 s (160 irreducible k-points) on 4 vCPUs (AMD EPYC), summing to 56 s.", "Together these used 11 vCPU-minutes."]}}